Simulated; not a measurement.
{"material": "amorphous SiO₂/largely crystalline HfO₂ with an oxide layer of 50% Nb and 50% Zr", "family": "dipole layers between amorphous silica and largely crystalline hafnia", "design": {"dopant": "Nb", "codopant": "Zr", "share": 50}, "added_cations_1e14_per_cm2": {"Nb": 3.63, "Zr": 3.63}, "method": "Learned potentials made this structure. NEP89 quenched the two films, and PET-MAD relaxed them, and then, with every mass set to 25 u, melted the middle of the stack at 5000 K, held it at 3200 K for 4.5 ps, cooled it to 1400 K in 9 ps and then to 100 K, and relaxed it. r²SCAN at 500 eV (PAW, Γ point, dipole correction) then relaxed it for up to 12 steps, towards 0.12 eV/Å. Atoms tagged 0 stayed where the potentials put them, and those tagged 2 moved as one body. The undoped stacks' and crystalline oxides' values were calculated beforehand in the DFT code, with the same PAW files. A threshold shift is the vacuum step of a blank, which is the same stack with a layer of HfO₂, less this stack's.", "check_against_measurements": "This method missed its check: for six elements, differences between mean shifts were 0.32 V off, where 0.25 was allowed and predicting no change gives 0.44. That supports a large change's direction, and not its size. The other quantities are unchecked. No measured shift was compared for Nb. No measured shift was compared for Zr.", "limits": "There is no silicon channel, gate metal or fixed charge, and the layer was put at the interface by hand. The potentials have no explicit long-range electrostatics. PET-MAD's energies favour large dipoles more than r²SCAN's do, so it probably exaggerates differences between layers. The slab's free faces can set its gap. The melt's height is fixed by an assumed volume for each oxide, which the added thickness mostly repeats.", "note": "This is one small glass. Its step scatters from glass to glass by 0.6 to 1.2 V, depending on the layer, so only the mean of many is a prediction. A state's shares are as the DFT code divides it among the atoms, and another division would give other shares.", "zero_of_the_shifts": "The blank only adds HfO₂ to HfO₂, which should shift nothing, yet its vacuum step lies 0.26 ± 0.05 V from that of the stack with no layer, for an unknown cause. So the zero of these shifts is unsure by about that much, and those from the blank were mostly more negative than the measured ones. This layer's mean shift is negative from the blank and positive from the stack with no layer, so the calculation doesn't show which way it moves a threshold.", "threshold_shift_of_all_cells_V": {"mean": -0.132, "standard_error": 0.067, "cells": 126, "mean_from_the_stack_with_no_layer": 0.133}, "r2SCAN": {"vacuum_step_hafnia_less_silica_eV": -1.337, "slab_gap_eV": 3.362, "highest_filled_state_shares": {"O": 0.94, "Si": 0.0, "Hf": 0.05, "Zr": 0.01, "Nb": 0.0}, "lowest_empty_state_shares": {"O": 0.32, "Si": 0.0, "Hf": 0.07, "Zr": 0.05, "Nb": 0.55}, "threshold_shift_V": 0.79, "largest_force_left_eV_per_angstrom": 0.066, "dopants": {"Nb": {"effective_coordination_number": 4.75, "oxygen_bond_angstrom": 1.937, "share_of_its_oxygens_on_Si": 0.3, "share_of_its_oxygens_on_Hf": 0.4}, "Zr": {"effective_coordination_number": 5.89, "oxygen_bond_angstrom": 2.112, "share_of_its_oxygens_on_Si": 0.14, "share_of_its_oxygens_on_Hf": 0.59}}, "Si_O_Si_bridges": 43, "oxygens_on_one_Si": 10, "O_O_bonds": 0}, "structure_from_the_learned_potentials": {"cell_angstrom": [10.5, 10.5, 30.0], "elements": "O O Si Si O O O O O Si O O O Si Si Si O O Si O Si O O Si O Si O Si O O O O O O O Si Si O Si O Si Si Si O O O Si Si O Si O O O O Si O O Si O O O O O O Si O O O O O Si O Hf O O O O Hf Hf Hf O O O O O Hf O Hf O Hf O O O O Hf Hf O O Hf O O O Hf Hf Hf O O O O Hf O O Hf O O Hf Hf O O O O O O O O Hf O Hf O O O O Hf O O O Hf Hf O Hf O O Hf O O O O O O O Zr Zr O Nb O Nb O O O Zr O Nb Nb O O O Zr O O O", "tags": "01011100010100111110101100111011011000000010000101000001101110110101001122121222111121212111222212121112122211222112112212211112111212212221121211111111111111111111111111", "positions_angstrom": [[4.548, 9.423, 6.539], [9.848, 3.455, 9.611], [1.286, 8.733, 9.148], [0.385, 2.301, 10.1], [7.946, 3.009, 14.512], [3.83, 1.757, 11.336], [8.358, 1.677, 8.709], [8.595, 7.397, 8.003], [8.01, 4.345, 7.814], [3.921, 5.498, 10.279], [7.079, 8.586, 6.05], [10.287, 1.045, 10.931], [4.397, 6.359, 8.926], [4.321, 5.8, 7.43], [6.137, 9.378, 13.284], [4.442, 1.405, 12.82], [8.853, 8.575, 10.269], [5.571, 2.487, 13.187], [8.269, 5.863, 11.639], [0.946, 1.65, 8.691], [9.376, 7.289, 9.402], [2.76, 8.645, 8.461], [5.953, 1.546, 9.937], [2.635, 4.384, 14.666], [8.089, 6.135, 5.823], [7.242, 4.876, 6.47], [7.398, 9.524, 12.284], [4.526, 2.373, 9.989], [4.979, 10.372, 12.781], [6.336, 0.711, 5.567], [5.649, 7.838, 13.281], [2.314, 5.283, 10.587], [6.229, 2.314, 7.607], [6.617, 9.796, 14.804], [2.858, 4.34, 13.046], [0.662, 1.818, 7.081], [0.393, 9.435, 6.474], [3.767, 2.085, 8.541], [6.037, 2.273, 6.009], [2.039, 2.406, 6.505], [8.977, 3.139, 8.278], [6.831, 1.205, 8.607], [0.565, 10.31, 11.643], [0.237, 0.528, 6.174], [6.647, 10.227, 7.986], [4.456, 2.57, 5.868], [3.451, 2.866, 7.124], [8.708, 8.675, 11.885], [1.895, 8.942, 6.032], [1.689, 4.497, 11.878], [9.952, 2.892, 6.996], [6.951, 3.549, 5.498], [3.434, 4.455, 7.406], [9.718, 8.455, 5.88], [8.378, 7.651, 6.415], [4.61, 4.003, 10.167], [1.314, 3.034, 11.23], [3.227, 8.516, 6.887], [1.199, 3.486, 14.789], [8.469, 4.505, 12.488], [1.565, 0.288, 12.778], [3.613, 6.975, 6.559], [9.959, 1.514, 15.005], [4.267, 6.362, 11.604], [6.135, 9.835, 6.489], [8.968, 5.932, 10.184], [0.512, 7.299, 9.325], [8.747, 7.182, 12.477], [0.296, 9.447, 8.087], [5.799, 5.492, 6.864], [5.56, 6.386, 12.556], [1.406, 9.479, 10.549], [1.502, 0.159, 22.973], [5.337, 8.913, 22.494], [1.87, 1.398, 16.258], [0.133, 0.163, 24.446], [9.368, 7.094, 20.365], [9.339, 1.909, 24.073], [1.501, 7.159, 22.972], [9.339, 8.907, 24.076], [4.123, 3.629, 20.54], [0.879, 2.544, 18.603], [9.145, 3.45, 20.57], [7.912, 9.146, 19.329], [5.382, 7.162, 24.452], [3.951, 1.715, 16.408], [8.194, 0.159, 24.501], [5.289, 5.408, 20.24], [2.614, 1.909, 22.689], [8.325, 5.271, 20.368], [1.232, 10.319, 20.755], [4.057, 10.29, 20.261], [0.134, 7.162, 24.446], [8.193, 3.66, 24.5], [4.086, 8.908, 24.077], [6.75, 7.159, 22.978], [6.668, 7.01, 20.905], [0.086, 5.415, 22.488], [1.382, 1.439, 14.324], [7.862, 1.909, 22.689], [6.173, 2.001, 18.99], [6.511, 0.228, 20.826], [7.647, 0.754, 19.02], [1.501, 3.659, 22.972], [2.654, 8.788, 20.001], [8.193, 7.158, 24.502], [5.382, 0.161, 24.45], [7.862, 5.41, 22.688], [1.514, 3.528, 20.858], [2.602, 3.752, 19.165], [7.864, 8.908, 22.69], [5.382, 3.661, 24.452], [4.086, 5.409, 24.078], [9.576, 4.162, 16.212], [1.618, 5.269, 18.199], [4.087, 1.908, 24.078], [5.806, 8.792, 20.322], [1.329, 7.457, 20.71], [0.087, 8.914, 22.489], [5.336, 5.414, 22.494], [9.232, 0.596, 20.283], [0.133, 3.66, 24.444], [2.941, 3.66, 24.5], [8.846, 5.946, 14.776], [6.618, 4.675, 16.189], [4.848, 1.689, 20.346], [6.663, 4.063, 20.913], [6.751, 0.158, 22.978], [4.172, 7.478, 20.393], [6.943, 5.531, 18.854], [5.978, 1.961, 15.855], [2.942, 0.159, 24.5], [9.838, 9.131, 20.547], [0.086, 1.914, 22.487], [2.615, 8.91, 22.686], [2.289, 7.86, 18.212], [9.338, 5.409, 24.074], [6.75, 3.66, 22.978], [5.335, 1.914, 22.494], [0.019, 2.179, 20.425], [9.781, 7.097, 17.116], [2.941, 7.159, 24.499], [0.342, 6.722, 18.876], [2.614, 5.41, 22.687], [3.61, 2.167, 18.368], [2.387, 5.769, 15.436], [3.423, 1.483, 14.124], [9.229, 9.76, 15.943], [4.628, 7.426, 16.14], [0.444, 5.061, 12.772], [0.036, 2.55, 16.794], [7.928, 0.966, 15.627], [5.658, 5.228, 13.684], [9.546, 4.503, 14.116], [4.316, 10.265, 16.374], [8.818, 8.753, 17.382], [3.885, 3.659, 15.477], [5.331, 8.78, 18.396], [6.695, 6.118, 11.43], [3.206, 6.397, 17.174], [7.344, 7.636, 16.836], [6.15, 3.646, 14.688], [5.592, 8.929, 16.577], [9.464, 5.185, 18.676], [4.12, 5.21, 18.525], [10.421, 8.902, 18.665], [8.147, 5.618, 17.079], [7.166, 10.302, 17.24], [8.811, 1.676, 17.461], [9.98, 9.453, 12.464]]}, "structure_after_r2SCAN": {"cell_angstrom": [10.5, 10.5, 30.0], "elements": "O O Si Si O O O O O Si O O O Si Si Si O O Si O Si O O Si O Si O Si O O O O O O O Si Si O Si O Si Si Si O O O Si Si O Si O O O O Si O O Si O O O O O O Si O O O O O Si O Hf O O O O Hf Hf Hf O O O O O Hf O Hf O Hf O O O O Hf Hf O O Hf O O O Hf Hf Hf O O O O Hf O O Hf O O Hf Hf O O O O O O O O Hf O Hf O O O O Hf O O O Hf Hf O Hf O O Hf O O O O O O O Zr Zr O Nb O Nb O O O Zr O Nb Nb O O O Zr O O O", "tags": "01011100010100111110101100111011011000000010000101000001101110110101001122121222111121212111222212121112122211222112112212211112111212212221121211111111111111111111111111", "positions_angstrom": [[4.548, 9.423, 6.539], [9.846, 3.43, 9.624], [1.286, 8.733, 9.148], [0.381, 2.27, 10.103], [8.094, 3.059, 14.4], [3.865, 1.829, 11.314], [8.358, 1.677, 8.709], [8.595, 7.397, 8.003], [8.01, 4.345, 7.814], [3.955, 5.497, 10.261], [7.079, 8.586, 6.05], [10.32, 1.011, 10.956], [4.397, 6.359, 8.926], [4.321, 5.8, 7.43], [6.27, 9.468, 13.132], [4.637, 1.509, 12.722], [8.928, 8.612, 10.209], [5.766, 2.598, 13.032], [8.237, 5.886, 11.566], [0.946, 1.65, 8.691], [9.392, 7.293, 9.378], [2.76, 8.645, 8.461], [5.967, 1.554, 9.934], [2.877, 4.482, 14.545], [8.089, 6.135, 5.823], [7.242, 4.876, 6.47], [7.51, 9.633, 12.122], [4.558, 2.403, 9.957], [5.121, 10.468, 12.655], [6.336, 0.711, 5.567], [5.744, 7.943, 13.115], [2.35, 5.229, 10.498], [6.229, 2.314, 7.607], [6.823, 9.894, 14.63], [2.967, 4.285, 12.919], [0.662, 1.818, 7.081], [0.393, 9.435, 6.474], [3.767, 2.085, 8.541], [6.037, 2.273, 6.009], [2.039, 2.406, 6.505], [8.977, 3.139, 8.278], [6.831, 1.205, 8.607], [0.636, 10.286, 11.655], [0.237, 0.528, 6.174], [6.647, 10.227, 7.986], [4.456, 2.57, 5.868], [3.451, 2.866, 7.124], [8.782, 8.707, 11.814], [1.895, 8.942, 6.032], [1.76, 4.459, 11.802], [9.952, 2.892, 6.996], [6.951, 3.549, 5.498], [3.434, 4.455, 7.406], [9.718, 8.455, 5.88], [8.378, 7.651, 6.415], [4.683, 4.028, 10.123], [1.342, 2.981, 11.226], [3.227, 8.516, 6.887], [1.474, 3.617, 14.816], [8.479, 4.55, 12.421], [1.672, 0.255, 12.761], [3.613, 6.975, 6.559], [10.187, 1.74, 14.779], [4.245, 6.39, 11.581], [6.135, 9.835, 6.489], [8.97, 5.935, 10.135], [0.512, 7.299, 9.325], [8.691, 7.215, 12.393], [0.296, 9.447, 8.087], [5.799, 5.492, 6.864], [5.576, 6.459, 12.482], [1.457, 9.479, 10.536], [1.908, 0.336, 22.725], [5.743, 9.091, 22.246], [2.066, 1.414, 16.087], [0.54, 0.34, 24.198], [9.762, 7.232, 20.086], [9.745, 2.086, 23.826], [1.907, 7.337, 22.724], [9.745, 9.085, 23.828], [4.522, 3.8, 20.304], [1.267, 2.703, 18.377], [9.542, 3.567, 20.287], [8.313, 9.296, 19.085], [5.788, 7.34, 24.204], [4.167, 1.73, 16.249], [8.6, 0.336, 24.254], [5.677, 5.578, 20.009], [3.02, 2.086, 22.442], [8.734, 5.404, 20.115], [1.641, 10.509, 20.504], [4.467, 10.445, 19.982], [0.541, 7.339, 24.199], [8.6, 3.837, 24.252], [4.492, 9.085, 23.829], [7.157, 7.337, 22.73], [7.061, 7.184, 20.662], [0.493, 5.592, 22.241], [1.612, 1.573, 14.157], [8.268, 2.087, 22.442], [6.568, 2.184, 18.767], [6.902, 0.394, 20.586], [8.028, 0.92, 18.805], [1.908, 3.837, 22.725], [3.057, 8.955, 19.724], [8.599, 7.336, 24.255], [5.788, 0.338, 24.203], [8.269, 5.588, 22.441], [1.906, 3.696, 20.617], [2.989, 3.919, 18.941], [8.271, 9.086, 22.442], [5.789, 3.838, 24.204], [4.492, 5.586, 23.83], [9.75, 4.256, 16.03], [1.985, 5.402, 17.921], [4.493, 2.085, 23.831], [6.192, 8.953, 20.1], [1.674, 7.691, 20.433], [0.493, 9.091, 22.242], [5.742, 5.591, 22.247], [9.638, 0.73, 20.035], [0.54, 3.838, 24.197], [3.347, 3.837, 24.252], [9.001, 6.056, 14.608], [6.882, 4.795, 16.02], [5.237, 1.858, 20.1], [7.068, 4.238, 20.677], [7.157, 0.336, 22.731], [4.531, 7.647, 20.205], [7.314, 5.696, 18.63], [6.153, 2.049, 15.704], [3.348, 0.336, 24.253], [10.256, 9.264, 20.289], [0.493, 2.091, 22.24], [3.021, 9.087, 22.438], [2.663, 7.988, 17.948], [9.744, 5.586, 23.827], [7.156, 3.837, 22.73], [5.741, 2.092, 22.246], [0.431, 2.302, 20.19], [10.104, 7.246, 16.869], [3.347, 7.336, 24.252], [0.711, 6.877, 18.576], [3.02, 5.587, 22.44], [3.948, 2.28, 18.195], [2.739, 5.939, 15.182], [3.647, 1.556, 14.041], [9.523, 9.945, 15.705], [5.005, 7.53, 15.876], [0.528, 5.042, 12.683], [0.349, 2.711, 16.623], [8.198, 1.121, 15.423], [5.677, 5.337, 13.636], [9.626, 4.55, 14.004], [4.573, 10.314, 16.3], [9.155, 8.923, 17.154], [4.126, 3.75, 15.36], [5.708, 8.781, 18.196], [6.666, 6.116, 11.328], [3.579, 6.53, 16.922], [7.693, 7.794, 16.601], [6.277, 3.751, 14.604], [5.932, 9.027, 16.38], [9.845, 5.316, 18.415], [4.482, 5.384, 18.316], [10.797, 9.063, 18.381], [8.459, 5.769, 16.866], [7.473, 10.437, 17.053], [9.131, 1.814, 17.246], [10.076, 9.389, 12.459]]}, "run_times": ["melt and quench of 2 cells with the learned potential PET-MAD, 64 runs (170 atoms): 2,002 to 7,638 s each on 4 vCPUs (AMD EPYC, Intel Xeon).", "r²SCAN relaxation, 128 runs (170 atoms): 120 to 1,322 s each on 16 vCPUs (AMD EPYC, Intel Xeon).", "HSE06 single point, 4 runs (170 atoms): 693 to 792 s each on 16 vCPUs (AMD EPYC)."]}